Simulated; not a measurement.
{"formula": "ZnS2", "space_group": "Pa-3", "property": "effective masses", "method": {"name": "r²SCAN without spin–orbit coupling or phonons, as the bare bands' conductivity masses, averaged over each edge's carriers at 300 K", "program": "The DFT code and BoltzTraP2 26.3.1", "known_error": "In our tests against HSE06 with spin–orbit coupling, r²SCAN's mean masses were 8% off for the electrons of 12 semiconductors and 13% off for the holes of nine, which were mostly too light."}, "notes": ["The distance to the next band is the least at one k-point, among the states within 0.1 eV of the edge.", "Spin–orbit coupling splits a degenerate valence top, and in our tests on nine cubic crystals made the holes' density-of-states mass 1.8 times lighter.", "Coordinates of k are in the reciprocal axes of the conventional cell.", "The remaining notes are on the crystal's structure and ground state.", "The gap in r²SCAN is typically 20 to 30% too narrow, by our tests."], "structure": {"cell": {"a": 5.949}, "sites": [["Zn", "4a", 0, 0, 0], ["S", "8c", 0.3994, 0.3994, 0.3994]], "relaxed_in": "r²SCAN", "starting_structure": "a calculated one from the Materials Project"}, "values": {"electron_mass_mₑ": 0.58, "electron_density_of_states_mass_mₑ": 2.3, "effective_density_of_conduction_states_at_300_K_per_cm3": 8.6e+19, "conduction_bottom_at": "near k = (0.23, 0.23, 0.23)", "distance_to_the_next_conduction_band_eV": 0.38, "hole_mass_mₑ": 0.52, "hole_density_of_states_mass_mₑ": 1.6, "effective_density_of_valence_states_at_300_K_per_cm3": 5.2e+19, "valence_top_at": "Γ", "distance_to_the_next_valence_band_eV": 0.0}, "ground_state": {"method": "r²SCAN", "program": "dft", "energy_above_hull_meV_per_atom": 145, "magnetic_order": "none"}, "notes_on_the_results": {"notes": ["Two bands meet at the valence top."]}, "run_times": {"this_property": ["r²SCAN single point with band energies, 2 runs (12 atoms, 54 k-points): 5 s (bands at 1 k-point) and 7 s (bands at 22 k-points) on 4 vCPUs (AMD EPYC).", "r²SCAN single point with band energies, 5 runs (12 atoms, 54 k-points): from 9 s (bands at 320 k-points) to 16 s (bands at 135 k-points) on 16 vCPUs (AMD EPYC), summing to 58 s.", "BoltzTraP2, band interpolation and Boltzmann transport (12 atoms, 6 bands, 624 irreducible k-points): 12 s on 4 vCPUs (AMD EPYC).", "Together these used 17 vCPU-minutes."]}}